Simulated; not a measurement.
{"formula": "Sc2AuS", "space_group": "Cmcm", "property": "Bader charges", "method": {"name": "r²SCAN, with Bader's analysis of the density", "program": "our DFT code", "known_error": "In our tests on over 100 crystals, our DFT code's and VASP's mean charges of an element differed by 0.01 e in the median, and by about 0.3 e at most, in perchlorates, where our DFT code's match a calculation with all the electrons."}, "notes": ["A Bader charge is not an oxidation state: in a salt it's usually smaller, and in an alloy it also counts how the atoms share the space.", "Our own script averages the atoms' charges, and gives any maximum of the density on a bond between two like atoms of a non-metal or metalloid to those atoms.", "Electrons between the atoms, as in an electride, count as an atom's unless the density has a maximum there.", "The values leave out spin–orbit coupling."], "structure": {"cell": {"a": 3.681, "b": 21.236, "c": 3.926}, "sites": [["Sc", "4c", 0, 0.072, 0.25], ["Sc", "4c", 0, 0.3143, 0.25], ["Au", "4c", 0, 0.4518, 0.25], ["S", "4c", 0, 0.1928, 0.25]], "relaxed_in": "r²SCAN", "starting_structure": "a calculated one from the Alexandria database"}, "values": {"mean_charges_e": {"Sc": 1.66, "Au": -1.72, "S": -1.6}, "mean_basin_volumes_Å3": {"Sc": 11.1, "Au": 28.6, "S": 25.9}}, "ground_state": {"method": "r²SCAN", "program": "our DFT code", "energy_above_hull_meV_per_atom": 24, "magnetic_order": "none"}, "run_times": {"this_property": ["Our DFT code, r²SCAN single point with Bader charges (8 atoms, 640 k-points): 28 s on 4 vCPUs (AMD EPYC)."]}}